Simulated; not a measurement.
{"formula": "Pb2V5O12", "space_group": "P2/c", "property": "effective masses", "method": {"name": "r²SCAN+U without spin–orbit coupling or phonons, as the bare bands' conductivity masses, averaged over each edge's carriers at 300 K", "program": "The DFT code and BoltzTraP2 26.3.1"}, "notes": ["A carrier's mass is the harmonic mean over directions.", "The distance to the next band is the least at one k-point, among the states within 0.1 eV of the edge.", "Spin–orbit coupling on its heavy atoms can change the masses markedly.", "The moments are held in their order, which a real crystal may have lost at 300 K. Another order, even of nearly the same energy, can halve or double a heavy mass.", "These masses can depend strongly on the U, and with the same U two codes differed by a quarter in one of our tests. Real carriers in such a crystal may hop as small polarons, which are left out.", "The remaining notes are on the crystal's structure and ground state.", "r²SCAN+U can choose the wrong magnetic order, or give one to a crystal that really has none.", "A U can give moments to a compound with one d electron that really has none, as it does the metal SrVO₃, and VO₂, whose ions really pair."], "caution": "Some of these results are doubtful; see the notes after them.", "structure": {"cell": {"a": 8.35, "b": 5.155, "c": 11.879, "beta": 98.62}, "sites": [["Pb", "4g", 0.2801, 0.349, 0.1782], ["V", "2e", 0, 0.8859, 0.25], ["V", "4g", 0.1514, 0.1243, 0.4738], ["V", "4g", 0.4359, 0.1116, 0.8834], ["O", "2e", 0, 0.5723, 0.25], ["O", "2f", 0.5, 0.0515, 0.25], ["O", "4g", 0.0623, 0.0179, 0.1062], ["O", "4g", 0.1691, 0.4352, 0.4866], ["O", "4g", 0.2125, 0.0088, 0.3294], ["O", "4g", 0.3636, 0.0317, 0.0304], ["O", "4g", 0.4538, 0.424, 0.8664]], "relaxed_in": "r²SCAN+U (U = 1 eV on V)", "starting_structure": "a measured one from the Crystallography Open Database"}, "values": {"electron_mass_mₑ": 9.3, "electron_masses_by_direction_mₑ": {"at 24° from the normal to the bc plane": 3.7, "at 8° from [10−1]": 33, "along b": 49}, "electron_density_of_states_mass_mₑ": 9.6, "effective_density_of_conduction_states_at_300_K_per_cm3": 7.5e+20, "distance_to_the_next_conduction_band_of_its_spin_eV": 0.0, "hole_mass_mₑ": 8.0, "hole_masses_by_direction_mₑ": {"at 5° from the normal to the bc plane": 5.0, "along b": 9.8, "at 5° from c": 14}, "hole_density_of_states_mass_mₑ": 5.6, "effective_density_of_valence_states_at_300_K_per_cm3": 3.3e+20, "distance_to_the_next_valence_band_of_its_spin_eV": 0.0}, "ground_state": {"method": "r²SCAN+U", "program": "dft", "energy_above_hull_meV_per_atom": 1, "magnetic_order": "antiferromagnetic"}, "notes_on_the_results": {"notes": ["The gap of these bands, 1.83 eV, is well under HSE06's, 3.34, but HSE06 can overstate the gaps of such compounds, so either may be the nearer.", "The magnetic cell is twice as large as the crystal's primitive cell. That folds the bands, so the next band can be the same one, brought from another wavevector."], "on_the_method": {"known_error": "We have no test on magnets or on bands as narrow as its electrons' and holes', whose masses depend strongly on the functional and the U, and whose real carriers often hop as small polarons."}}, "run_times": {"this_property": ["r²SCAN+U single point with band energies, 9 runs (76 atoms, 48 k-points, spin-polarised): from 51 s (bands at 1 k-point) to 9.2 min (bands at 160 k-points) on 16 vCPUs (AMD EPYC), summing to 53 min.", "BoltzTraP2, band interpolation and Boltzmann transport (76 atoms, 40 bands, 408 irreducible k-points): 7 s on 4 vCPUs (AMD EPYC).", "Together these used 14 vCPU-hours."]}}